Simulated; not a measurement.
{"material": "Ruddlesden–Popper Sr₅Ti₄O₁₃ with 1 La for Sr and 1 Sc for Ti in 2 formula units, in the lowest arrangement found, stress-free", "wanted": "its permittivity, soft modes and gap, as a capacitor's dielectric", "series": ["Ruddlesden–Popper Sr₅Ti₄O₁₃ with 1 La for Sr and 1 M for Ti in 2 formula units, in the lowest arrangement found, stress-free: M changes", "Ruddlesden–Popper Sr₅Ti₄O₁₃ with 1 La for Sr in 2 formula units, made neutral, in the lowest arrangement found, stress-free: what makes it neutral changes", "Ruddlesden–Popper Sr₅Ti₄O₁₃ with n times 1 La for Sr and 1 Sc for Ti, in the lowest arrangement found, stress-free: the share changes"], "method": "Plane-wave PAW DFT in VASP 6.6.1 (a patched build, r10), at 0 K and without spin, in a neutral periodic cell, Sr₉LaTi₇ScO₂₆. It has a cutoff of 600 eV, mostly the GW potentials, a correction for Pulay stress, and 16 k-points, moved a quarter of a step off Γ. The learned potential PET-MAD relaxed all 20 distinct arrangements of the added and missing atoms. It then searched for distortions from 194 shaken starts, and PBEsol relaxed its lowest 6 minima and went on from the lowest. The arrangements had two searches, of which the second and longer favoured symmetric ones, and replaced the first only if PBEsol put it 3 meV per formula unit lower. As the cell repeats, its added La and Sc atoms form endless rows of sites under 4 Å apart. Each functional relaxed the atoms and the lattice itself, and went on downhill wherever a vibration at Γ was unstable, alone or with a strain, whose stiffness was taken from the learned potential. So only distortions with this cell's period were tried. Force constants are by central differences: along all 129 directions in PBEsol, and along the soft and polar ones (33 in r²SCAN+rVV10 and 35 in the LDA) in the others, with PBEsol's between the rest. Optical permittivities and Born charges are by perturbation theory, which VASP doesn't have for meta-GGAs. So each permittivity that is labelled r²SCAN+rVV10 has that functional's structure and forces, but PBEsol's optical part and Born charges on that structure. For fields of 1 MV/cm, the atoms are relaxed at fixed strain under the field's forces on their zero-field Born charges, with the symmetry that the field leaves. Gaps are on a finer mesh through Γ. A hybrid's is for the r²SCAN+rVV10 structure, as PBEsol's gap there plus the hybrid's change from it on a coarse mesh. The dielectric-dependent hybrid is PBE0 with its share of exact exchange set to 1 over PBEsol's mean optical permittivity there.", "definitions": "Permittivities are relative and at fixed strain, for one domain with classical ions at 0 K, and have no part from moving walls, hopping defects or carriers. a, b and c are the conventional axes of the ideal Ruddlesden–Popper structure, as this cell deforms them. Where it shears them, values along a, b and c are along the three perpendicular directions that lie nearest to them. A mean is a third of the trace. A numerical range is for every force constant being 0.1 eV/Å² stiffer or softer, and a permittivity is given as over a value where a direction that carries a dipole is too flat to resolve. The permittivity between two fields is the change in electric displacement over the change in field, each applied to the relaxed cell. An axis's soft mode is the lowest transverse vibration that gives at least a tenth of the ions' permittivity along it, or else the one that gives most. Where several give about a tenth, a slight change in the forces can change which that is. A negative frequency is an imaginary one. A polar distortion is one that allows a polarisation which the ions on their ideal sites wouldn't, and may be only a dopant's off-centring. Shifts are from the nearest ideal sites, less the anions' mean shift. Their polarisation has no part from the electrons, and includes that of the atoms that move around a dopant or vacancy, which isn't ferroelectricity. Space groups hold within 0.012 Å, and coordinations are Hoppe's effective ones. A cell's framework is the bonds of the cations on Ti's sites, up to 1.3 times each one's mean length. The cell counts as its phase while it keeps most of the ideal framework's bonds, gains few others, and keeps roughly its shape, so it may be tilted, distorted, or rebuilt around a dopant.", "known_errors": ["Against measurements, where the first method is judged by marks that were set beforehand. In these checks alone, a cell with any polar distortion counts as having a 1/ε of 0, since none of the measured crystals is ferroelectric.", "1/ε of titanates and KTaO₃ at room temperature, in r²SCAN+rVV10, PBEsol and the LDA: 5 values are off by a mean 46%, 61% and 32%, or with signs −43%, −61% and −12% (mark 20%). That misses. Scored again afterwards, with each polar cell's own permittivity: 5 values are off by a mean 36%, 42% and 32%, or with signs −33%, −41% and −12%.", "1/ε of rutile, titanates and BaZrO₃ under 50 K, in r²SCAN+rVV10, PBEsol and the LDA: 6 values are off by a mean 32%, 49% and 31%, or with signs −27%, −49% and −2.7% (mark 20%). That misses.", "1/ε between undoped oxides or their axes, in r²SCAN+rVV10, PBEsol and the LDA: 20 changes are off by 23%, 24% and 26% of their mean size (mark 50%); the sign is right in 20, 20 and 20 of 20 (mark 80%). That passes. Scored again afterwards, with each polar cell's own permittivity: 20 changes are off by 24%, 26% and 26% of their mean size; the sign is right in 20, 19 and 20 of 20.", "1/ε with doping or alloying, in rutile, perovskites and MgO, where Al in rutile has only a sign, in r²SCAN+rVV10, PBEsol and the LDA: 7 changes are off by 132%, 122% and 136% of their mean size (mark 50%); the sign is right in 8, 5 and 7 of 10 (mark 80%). That misses. Scored again afterwards, with each polar cell's own permittivity: 7 changes are off by 62%, 72% and 63% of their mean size; the sign is right in 8, 6 and 7 of 10.", "Whether a crystal, alloy or strained film is ferroelectric when cold, in r²SCAN+rVV10, PBEsol and the LDA: it's right in 17, 15 and 17 of 19 (mark 80%). That passes.", "SrTiO₃'s permittivity between ±1 MV/cm at room temperature, from a fit that is probably extrapolated, and which of two directions in rutile a field lowers more, in r²SCAN+rVV10, PBEsol and the LDA: 1 value is off by 39%, 54% and 17%, or with signs 39%, 54% and 17% (mark 30%); the sign is right in 1, 1 and 1 of 1 (mark 100%). That misses.", "Undoped oxides' soft modes at room temperature, in r²SCAN+rVV10, PBEsol and the LDA: 11 values are off by a mean 17%, 27% and 15%, or with signs −14%, −27% and −9% (mark 15%). That misses.", "Undoped oxides' lattice constants at room temperature, in r²SCAN+rVV10, PBEsol and the LDA: 12 values are off by a mean 0.2%, 0.3% and 1.2%, or with signs −0.2%, −0.3% and −1.2% (mark 0.5%). That passes.", "Undoped oxides' optical permittivity, which for the first method is PBEsol's on its structure, in r²SCAN+rVV10, PBEsol and the LDA: 7 values are off by a mean 15%, 16% and 15%, or with signs 15%, 16% and 15% (mark 10%). That misses.", "Undoped oxides' gaps, mostly optical ones, in HSE06, the dielectric-dependent hybrid, r²SCAN+rVV10, PBEsol and the LDA: 18 values are off by a mean 8%, 6%, 29%, 42% and 40%, or with signs −2.6%, 3.0%, −29%, −42% and −40% (mark 10%); 11 changes are off by 38%, 20%, 38%, 48% and 43% of their mean size (mark 50%); the sign is right in 10, 11, 10, 9 and 10 of 11 (mark 80%). That passes.", "A ferroelectric cell's permittivity is that of one frozen domain. So a dopant or strain that makes it more polar can lower it here, and yet raise it at room temperature, by bringing the Curie point nearer. No such permittivity has a check against measurements.", "A finer k-mesh moved a soft mode's force constant by up to 0.1 eV/Å² in rutile, anatase and SrTiO₃, which is about 3% of a permittivity of 100, and 30% of one of 1,000. Equivalent axes can differ by as much. Four cases were repeated whole on finer meshes, which moved their gaps by under 1%.", "In the first 63 repeats in Quantum ESPRESSO, with other potentials, PBEsol's 1/ε differed by a median 3%. Soft crystals differed more: KTaO₃'s permittivity was about 330 here and 2,500 there, and BaO's 109 and 75.", "A doped cell is one arrangement, and not an average over them. So the arrangement, and the cell's shape, can decide the sign of a change, and of a trend with the share.", "The learned potential slightly favours polar forms. Of the first 135 cells that were searched again from another seed, two ended lower, by 1 and 4 meV per formula unit. "], "doubts": ["Some of these results are doubtful; see the notes after them."], "static_permittivity_along_a_b_c": {"r²SCAN+rVV10": [160, 471, 36.3], "PBEsol": [123, 150, 38.3], "LDA": [112, 188, 35.0]}, "mean_static_permittivity": {"r²SCAN+rVV10": 222, "PBEsol": 104, "LDA": 112}, "optical_permittivity_along_a_b_c": {"PBEsol on the r²SCAN+rVV10 structure": [5.64, 5.64, 5.47], "PBEsol": [5.6, 5.59, 5.45], "LDA": [5.66, 5.66, 5.49]}, "along b (the most polarisable axis in PBEsol)": {"static_permittivity's_numerical_range": {"r²SCAN+rVV10": [341, "no upper bound"], "PBEsol": [139, 163], "LDA": [167, 234]}, "permittivity_between_fields_of_±1_MV_per_cm": {"r²SCAN+rVV10": 144, "PBEsol": 157, "LDA": 124}, "polarisation_gained_in_each_field_uC_per_cm2": {"r²SCAN+rVV10": [13.94, 11.41], "PBEsol": [18.05, 9.62], "LDA": [12.15, 9.65]}, "energy_stored_in_each_field_J_per_cm3": {"r²SCAN+rVV10": [4.31, 4.57], "PBEsol": [5.52, 4.19], "LDA": [4.82, 4.22]}}, "soft_mode_along_a_b_c_per_cm": {"r²SCAN+rVV10": [41, 32, 184], "PBEsol": [100, 89, 286], "LDA": [126, 83, 300]}, "its_share_of_the_ions'_permittivity": {"r²SCAN+rVV10": [0.11, 0.48, 0.21], "PBEsol": [0.12, 0.15, 0.22], "LDA": [0.16, 0.19, 0.23]}, "the_cell's_lowest_and_highest_optical_vibration_per_cm": {"PBEsol": [46, 801]}, "gap_eV": {"r²SCAN+rVV10": 2.29, "PBEsol": 1.93, "LDA": 1.83, "HSE06": 3.41, "dielectric-dependent hybrid": 3.49}, "dielectric-dependent_hybrid's_share_of_exact_exchange": 0.179, "space_group": {"r²SCAN+rVV10": "P1, with a polar distortion", "PBEsol": "P1, with a polar distortion", "LDA": "P1, with a polar distortion"}, "a_b_c_A": {"r²SCAN+rVV10": [3.904, 3.9, 36.177], "PBEsol": [3.904, 3.898, 36.015], "LDA": [3.863, 3.857, 35.732]}, "angles_deg": {"r²SCAN+rVV10": [89.9, 90.1, 89.9], "PBEsol": [89.9, 90.1, 89.9], "LDA": [89.9, 90.1, 89.8]}, "volume_per_formula_unit_A3": {"r²SCAN+rVV10": 275.44, "PBEsol": 274.01, "LDA": 266.22}, "mean_polar_shift_of_Ti_along_a_b_c_A": {"r²SCAN+rVV10": [0.014, -0.008, 0.014], "PBEsol": [0.024, -0.021, 0.016], "LDA": [0.015, -0.006, 0.012]}, "polarisation_of_the_ions'_shifts_by_formal_charges_uC_per_cm2": {"r²SCAN+rVV10": 3.3, "PBEsol": 5.2, "LDA": 3.4}, "mean_angle_at_the_anions_that_join_octahedra_deg": {"r²SCAN+rVV10": 171.2, "PBEsol": 169.0, "LDA": 169.4}, "what_explains_them_in_r²SCAN+rVV10": {"by_element": {"Sr": {"mean_bond_A": 2.701, "shortest_bond_A": 2.457, "coordination": 9.9, "largest_shift_A": 0.07, "mean_PBEsol_born_charge_along_a_b_c_e": [2.46, 2.47, 2.71]}, "La": {"mean_bond_A": 2.645, "shortest_bond_A": 2.413, "coordination": 9.6, "largest_shift_A": 0.05, "mean_PBEsol_born_charge_along_a_b_c_e": [4.26, 4.01, 4.16]}, "Ti": {"mean_bond_A": 1.952, "shortest_bond_A": 1.911, "coordination": 5.9, "largest_shift_A": 0.12, "mean_PBEsol_born_charge_along_a_b_c_e": [6.83, 6.88, 6.04]}, "Sc": {"mean_bond_A": 2.06, "shortest_bond_A": 2.048, "coordination": 6.0, "largest_shift_A": 0.04, "mean_PBEsol_born_charge_along_a_b_c_e": [5.03, 4.56, 4.68]}, "O": {"largest_shift_A": 0.43, "mean_PBEsol_born_charge_along_a_b_c_e": [-3.05, -3.03, -2.91]}}, "framework's_bonds": {"ideal": 48, "lost": 0, "new": 0}, "valence_edge": {"over_the_mean_potential_at_the_oxygen_cores_eV": 122.0, "elements'_shares": {"O": 0.95}}, "conduction_edge": {"over_the_mean_potential_at_the_oxygen_cores_eV": 124.29, "elements'_shares": {"Ti": 0.95}}}, "changes": {"from": "Ruddlesden–Popper Sr₅Ti₄O₁₃, stress-free", "1000 over the mean static permittivity": {"r²SCAN+rVV10": 2.0, "PBEsol": 8.5, "LDA": 4.1, "methods_agree_on_the_sign": "yes"}, "the permittivity between fields of ±1 MV/cm along the most polarisable axis": {"r²SCAN+rVV10": -23.0, "PBEsol": -34.0, "LDA": -26.0, "methods_agree_on_the_sign": "yes"}, "the gap, in eV": {"r²SCAN+rVV10": 0.04, "PBEsol": 0.09, "LDA": -0.01, "HSE06": 0.03, "dielectric-dependent hybrid": 0.1, "methods_agree_on_the_sign": "too close to tell"}}, "r²SCAN+rVV10_structure": {"cell_A": [[3.908, 3.903, 0.0], [3.901, -3.897, -0.004], [-1.945, -1.96, -18.088]], "fractional_positions": {"Sr": "0.2114 0.5009 0.4253; 0.1105 0.5050 0.2188; 0.0009 0.5028 0.0004; 0.7144 0.0015 0.4257; 0.2876 0.9995 0.5730; 0.6105 0.0048 0.2188; 0.3894 0.9972 0.7804; 0.7845 0.4982 0.5729; 0.8894 0.4967 0.7801", "La": "0.5054 0.0058 0.9996", "Ti": "0.3331 0.4984 0.6686; 0.4443 0.4997 0.8875; 0.1654 0.0026 0.3289; 0.8350 0.9977 0.6706; 0.0572 0.0057 0.1112; 0.6644 0.5029 0.3285; 0.5562 0.5058 0.1101", "Sc": "0.9458 0.9995 0.8898", "O": "0.0897 0.2470 0.6700; 0.0816 0.7446 0.6691; 0.1624 0.3022 0.8945; 0.2591 0.7923 0.9000; 0.2872 0.4985 0.5618; 0.3807 0.5042 0.7815; 0.4103 0.2524 0.3278; 0.5890 0.2542 0.6734; 0.3360 0.2151 0.1072; 0.6375 0.2064 0.8926; 0.2113 0.9994 0.4359; 0.7746 0.0020 0.5615; 0.1183 0.9955 0.2188; 0.8985 0.9968 0.7766; 0.9839 0.0028 0.0058; 0.4168 0.7524 0.3285; 0.5813 0.7523 0.6722; 0.2771 0.7216 0.1077; 0.7314 0.6957 0.8909; 0.9149 0.7467 0.3252; 0.9098 0.2471 0.3248; 0.7722 0.7806 0.1111; 0.8348 0.2765 0.1145; 0.7235 0.4980 0.4357; 0.5983 0.4999 0.2185; 0.5144 0.4913 0.0040"}}, "notes_on_the_results": {"doubts": ["In r²SCAN+rVV10 a vibration that carries a dipole is so soft that the static permittivity along b (the most polarisable axis in PBEsol) is uncertain by more than 20%.", "The functionals differ more than twofold on the static permittivity along b (the most polarisable axis in PBEsol).", "In PBEsol a field of 1 MV/cm seems to switch the cell to another polarisation or form, which may even lie slightly lower, so the permittivity between the fields includes that jump, and may not be reversible.", "In r²SCAN+rVV10, PBEsol and the LDA the cell is polar, so its permittivity may be a frozen ferroelectric's, and far from that at room temperature."]}, "run_times": ["a search with the learned potential PET-MAD (44 atoms): 302 s on 16 vCPUs (Intel Xeon).", "a search with the learned potential PET-MAD (44 atoms): 433 s on 32 vCPUs (Intel Xeon).", "PBEsol relaxation in VASP, 11 runs (44 atoms): 767 to 1,593 s each on 32 vCPUs (AMD EPYC, Intel Xeon).", "PBEsol forces on displaced atoms in VASP, 43 runs (44 atoms): 1,308 to 3,021 s each on 32 vCPUs (AMD EPYC, Intel Xeon).", "r²SCAN+rVV10 relaxation in VASP, 3 runs (44 atoms): 2,016 to 3,864 s each on 32 vCPUs (AMD EPYC).", "PBEsol permittivity and Born charges by perturbation theory in VASP, 2 runs (44 atoms): 6,036 to 7,166 s each on 32 vCPUs (AMD EPYC).", "r²SCAN+rVV10 forces on displaced atoms in VASP, 34 runs (44 atoms): 1,018 to 2,374 s each on 32 vCPUs (AMD EPYC, Intel Xeon).", "r²SCAN+rVV10 relaxation under constant forces in VASP, 9 runs (44 atoms): 1,438 to 5,391 s each on 32 vCPUs (AMD EPYC, Intel Xeon).", "r²SCAN+rVV10 levels on a fine mesh in VASP (44 atoms): 632 s on 32 vCPUs (AMD EPYC).", "PBEsol relaxation under constant forces in VASP, 5 runs (44 atoms): 829 to 1,910 s each on 32 vCPUs (AMD EPYC, Intel Xeon).", "PBEsol levels on a fine mesh in VASP, 2 runs (44 atoms): 532 to 771 s each on 32 vCPUs (AMD EPYC).", "LDA relaxation in VASP, 2 runs (44 atoms): 888 to 1,231 s each on 32 vCPUs (AMD EPYC).", "LDA forces on displaced atoms in VASP, 13 runs (44 atoms): 861 to 2,328 s each on 32 vCPUs (AMD EPYC).", "LDA permittivity and Born charges by perturbation theory in VASP (44 atoms): 5,139 s on 32 vCPUs (AMD EPYC).", "LDA relaxation under constant forces in VASP, 4 runs (44 atoms): 578 to 1,404 s each on 32 vCPUs (AMD EPYC, Intel Xeon).", "LDA levels on a fine mesh in VASP (44 atoms): 657 s on 32 vCPUs (AMD EPYC).", "HSE06 single point in VASP (44 atoms): 2,824 s on 32 vCPUs (AMD EPYC).", "dielectric-dependent hybrid single point in VASP (44 atoms): 3,907 s on 32 vCPUs (Intel Xeon)."]}